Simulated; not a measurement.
{"title": "Ligand's removal by a hydrogen atom, on AlN(10-10), with one NH₂ on each top Al and one H on each top N: first AlMe₂Cl monomer binds at N–H and loses Me as CH₄; and in this step an H atom takes the grafted group's Me, as CH₄", "sort": "ligand's removal by a hydrogen atom", "process": "Steps of this sort occur in a plasma's half-cycle of atomic layer deposition. These molecules and this surface are one of many combinations that were calculated for comparison, and need not be a working process.", "equation": "N–AlMeCl* + H → N–AlCl* + CH₄", "notation": "A star marks what is bound to the surface. The atoms before a grafted atom count the surface's hydrogens that its ligands have taken, and it may be bonded to more. Me is methyl.", "surface": "AlN(10-10), with one NH₂ on each top Al and one H on each top N, carrying the product of N–H* + AlMe₂Cl → N–AlMeCl* + CH₄. Its Al atom is bonded to one N and one NH₂ of the face's own", "molecules": ["AlMe₂Cl, chlorodimethylaluminium (DMAC)", "H, hydrogen atom", "CH₄, methane"], "series": [{"series": "on several surfaces: first AlMe₂Cl monomer binds at X–H and loses Me as CH₄; and in this step an H atom takes the grafted group's Me, as CH₄", "what_changes": "the surface", "here": "AlN(10-10), with one NH₂ on each top Al and one H on each top N"}, {"series": "on AlN(10-10), with one NH₂ on each top Al and one H on each top N: first a precursor of Al binds at N–H and loses Me as CH₄; and in this step an H atom takes the grafted group's Me, as CH₄", "what_changes": "the rest of the precursor", "here": "AlMe₂Cl monomer"}, {"series": "on AlN(10-10), with one NH₂ on each top Al and one H on each top N: first AlMe₂Cl monomer binds at N–H and loses Me as CH₄; and in this step an H atom takes the grafted group's L, as HL", "what_changes": "which ligand L reacts", "here": "Me"}], "method": {"slab": "The slab was cut from the bulk crystal, with 4 bilayers and the same ending on its back. That and the lowest 2 bilayers are held. The best arrangements from annealing with the learned potential PET-MAD-S were at most 0.01 eV lower in DFT. The cell has r²SCAN+rVV10's own lattice constants. For this record DFT relaxed all but the 72 held atoms of the slab's 149 (Al₄₉CH₃₈N₆₀Cl), in a periodic cell of 10.56 by 9.95 Å at 118° (0.93 nm²) that is 32.5 Å high. Any DFT that went into making the slab beforehand, as for its lattice constants, was done in our DFT code, another plane-wave PAW code.", "dft": "Plane-wave PAW DFT in VASP 6.6.1, with a cutoff of 500 eV, the Γ point alone, Gaussian smearing of 0.01 eV and a dipole correction. Each gas is one molecule in a box, at the same cutoff. The PAW datasets are VASP's Al, C_GW_new, Cl_h, H_GW and N_GW_new, whose projectors are applied in real space on slabs. Structures were converged on r²SCAN+rVV10's own forces, to 0.03 eV/Å unless a doubt says otherwise, by our optimiser, in which a learned potential only chooses the next point. Each energy is then a single point from a fresh start, with its total moment held at a whole number. Where a closed shell on a slab had orbitals that polarise easily, or a narrow gap, a start with opposed moments was tried too, and a triplet if that won, if the gap was narrow or, in r²SCAN+rVV10, if one atom had filled and empty levels close together. A molecule with a small gap was tried at other total moments. Other methods began from r²SCAN+rVV10's moments, and on a slab kept an open shell's total. The lowest state is given, and that search can miss a lower one. The values in HSE06-D3(BJ), rev-vdW-DF2 and RPBE are such single points on r²SCAN+rVV10's structures, and not those methods' own minima or saddles. RPBE has no dispersion term, so can put a state that dispersion binds, as it does a large adsorbed molecule, far too high. Short launches in RPBE start each run, seed its spins, and print the charges of r²SCAN+rVV10's orbitals, which they then hold still. Their energies and forces, of which VASP can warn, aren't used.", "search": "Paths were searched with the potential PET-MAD (PET-MAD-S 1.6, learned from r²SCAN without spin), with D3(BJ) added. From 1 choice of reacting atoms it relaxed 217 poses with the bonds half made, tried to climb from 4 of them to saddles, and drove the bonds from 20 other starts, and found 21 paths, repeats included. 2 of the lowest paths were then tried in DFT. The record gives one that runs downhill from the gas if there is one, and otherwise the lowest, preferring those without side reactions. Each saddle has a negative curvature in DFT, and was followed down on both sides. A lower path, or another reaction altogether, may exist. Any barrier between the gas and the path's start wasn't searched for in DFT.", "zero_point_terms": "They are harmonic, from the vibrations of 11 atoms at and around the reacting bonds, with all the others held. Each is for r²SCAN+rVV10's own states, and needn't suit a method whose value is between others. DFT's are from central differences of 0.03 Å, which soften the turning of an X–H, so that a free H₂'s or HF's reads up to about 200i cm⁻¹. "}, "known_errors": ["This sort of step hasn't been checked against measurements. Where 17 of our saddles' energies from the gas were set against experiments, mostly for small molecules on silicon and metals, r²SCAN+rVV10 was off by 0.38 eV on average (70% of their mean size), and too low in 16. On the same structures the error was 0.30 eV (55%) in rev-vdW-DF2, 0.28 eV (51%) in RPBE. These checks, and any counts of repeated searches, are from calculations in our DFT code, another code. On our DFT code's structures for 81 cases, VASP's barriers and energies differed from that code's by a mean 0.016 eV in r²SCAN+rVV10 (1.4% of their mean size), by 0.009 eV or less in HSE06-D3(BJ) and RPBE (under 1%), and by 0.031 eV in rev-vdW-DF2 (3%). In the 38 quickest of 64 cases that were repeated whole, r²SCAN+rVV10's values differed by a median 0.013 eV (1%). But three of those searches ended with another path or site, and had values up to fourfold, or 1.5 eV, apart.", "In 97 random steps of this kind, searched with one potential, a second search with twice the tries found a path more than 0.1 eV lower, or one with no barrier, in 16, where barriers averaged 0.9 eV. Three slower ones hadn't ended, and neither search can find a mechanism that wasn't among its routes.", "In our DFT code, a finer k-mesh moved barriers and reaction energies by under 0.01 eV on average (under 1%), and by 0.17 eV at most.", "Energies are electronic ones, extrapolated to no smearing, with no zero-point, thermal or entropy terms and no spin–orbit coupling. They hold for this slab and coverage, and the slab's size wasn't varied for this case."], "reacting_bonds": {"site_and_mechanism": "at the ligand's C", "bonds_to_form": ["H150–C145"], "bonds_to_break": ["Al144–C145"]}, "outcome": "One saddle was found on the path.", "values": [{"quantity": "barrier", "definition": "The energy of the saddle less that of intermediate 1.", "eV": {"r²SCAN+rVV10": 0.78, "HSE06-D3(BJ)": 0.8, "rev-vdW-DF2": 0.64, "RPBE": 0.47}, "agreement": "The slab's 3 methods with dispersion span 0.16 eV, or 21% of r²SCAN+rVV10's value.", "zero_point_term_to_add_eV": {"r²SCAN+rVV10": 0.04}}, {"quantity": "saddle's energy from the gas", "definition": "The energy of the saddle less that of the reactants apart. It's negative where the saddle lies below the gas's level.", "eV": {"r²SCAN+rVV10": 0.65, "HSE06-D3(BJ)": 0.79, "rev-vdW-DF2": 0.51, "RPBE": 0.62}, "agreement": "The slab's 3 methods with dispersion agree on the sign, and span 0.28 eV, or 43% of r²SCAN+rVV10's value. RPBE, without dispersion, has the same sign as r²SCAN+rVV10.", "zero_point_term_to_add_eV": {"r²SCAN+rVV10": 0.08}}, {"quantity": "reverse barrier", "definition": "The energy of the saddle less that of the path's end.", "eV": {"r²SCAN+rVV10": 2.09, "HSE06-D3(BJ)": 2.15, "rev-vdW-DF2": 2.07, "RPBE": 2.24}, "agreement": "The slab's 3 methods with dispersion span 0.08 eV, or 4% of r²SCAN+rVV10's value.", "zero_point_term_to_add_eV": {"r²SCAN+rVV10": -0.17}}, {"quantity": "largest rise", "definition": "Each method's own largest rise from one state to a later one, between the reactants and the products, among the states that it calculated. In r²SCAN+rVV10 it's from intermediate 1 to the saddle.", "eV": {"r²SCAN+rVV10": 0.78, "HSE06-D3(BJ)": 0.8, "rev-vdW-DF2": 0.64, "RPBE": 0.62}, "agreement": "The slab's 3 methods with dispersion span 0.16 eV, or 21% of r²SCAN+rVV10's value.", "zero_point_term_to_add_eV": {"r²SCAN+rVV10": 0.04}}, {"quantity": "adsorption energy", "definition": "The energy of intermediate 1 less that of the reactants apart. It's negative where the gas binds, before it reacts. Only places near the reacting sites were searched.", "eV": {"r²SCAN+rVV10": -0.13, "HSE06-D3(BJ)": -0.01, "rev-vdW-DF2": -0.12, "RPBE": 0.15}, "agreement": "The slab's 3 methods with dispersion agree on the sign, and span 0.12 eV, or 92% of r²SCAN+rVV10's value. RPBE, without dispersion, has the opposite sign to r²SCAN+rVV10.", "zero_point_term_to_add_eV": {"r²SCAN+rVV10": 0.04}}, {"quantity": "reaction energy", "definition": "The energy of the products apart less that of the reactants apart. It's negative where the step releases energy. The surface after was relaxed from this path's end, and may not be in its lowest form.", "eV": {"r²SCAN+rVV10": -1.27, "HSE06-D3(BJ)": -1.17, "rev-vdW-DF2": -1.41, "RPBE": -1.73}, "agreement": "The slab's 3 methods with dispersion agree on the sign, and span 0.24 eV, or 19% of r²SCAN+rVV10's value. RPBE, without dispersion, has the same sign as r²SCAN+rVV10.", "zero_point_term_to_add_eV": {"r²SCAN+rVV10": 0.23}}, {"quantity": "reaction energy before anything leaves", "definition": "The energy of the path's end less that of the reactants apart.", "eV": {"r²SCAN+rVV10": -1.44, "HSE06-D3(BJ)": -1.36, "rev-vdW-DF2": -1.55, "RPBE": -1.62}, "agreement": "The slab's 3 methods with dispersion agree on the sign, and span 0.19 eV, or 13% of r²SCAN+rVV10's value. RPBE, without dispersion, has the same sign as r²SCAN+rVV10.", "zero_point_term_to_add_eV": {"r²SCAN+rVV10": 0.25}}, {"quantity": "desorption energy of what leaves", "definition": "The energy of the products apart less that of the path's end. It includes the surface's relaxation afterwards, and no barrier to it was searched for.", "eV": {"r²SCAN+rVV10": 0.17, "HSE06-D3(BJ)": 0.18, "rev-vdW-DF2": 0.14, "RPBE": -0.11}, "agreement": "The slab's 3 methods with dispersion agree on the sign, and span 0.04 eV, or 24% of r²SCAN+rVV10's value. RPBE, without dispersion, has the opposite sign to r²SCAN+rVV10.", "zero_point_term_to_add_eV": {"r²SCAN+rVV10": -0.02}}], "rate_constants": {"about": "log₁₀ of rates in s⁻¹ over one saddle at one site, by harmonic transition-state theory. Each takes its method's energies, and r²SCAN+rVV10's quantum vibrations of the atoms that the zero-point terms cover, with those under 50 cm⁻¹ raised to that. The spread is that of the methods with dispersion. It isn't the whole error, since tunnelling, other paths, anharmonic motion and the other atoms' entropy are left out. None is given where a barrier is too low for the theory, or from a molecule that the method binds by under 3kT. They haven't been checked against measurements, and aren't rates of growth or etching.", "tables": [{"of": "From the gas over the saddle. It's for a free site and an ideal gas at 1 Torr, and holds while adsorbed molecules mostly desorb again. None is given where they would mostly fill the site.", "rates": [{"celsius": 100, "log10_per_second": {"r²SCAN+rVV10": -4.3, "HSE06-D3(BJ)": -6.1, "rev-vdW-DF2": -2.4, "RPBE": -3.8}, "spread_in_decades": 3.7}, {"celsius": 200, "log10_per_second": {"r²SCAN+rVV10": -2.2, "HSE06-D3(BJ)": -3.7, "rev-vdW-DF2": -0.7, "RPBE": -1.9}, "spread_in_decades": 3.0}, {"celsius": 300, "log10_per_second": {"r²SCAN+rVV10": -0.9, "HSE06-D3(BJ)": -2.1, "rev-vdW-DF2": 0.4, "RPBE": -0.6}, "spread_in_decades": 2.5}, {"celsius": 400, "log10_per_second": {"r²SCAN+rVV10": 0.1, "HSE06-D3(BJ)": -1.0, "rev-vdW-DF2": 1.1, "RPBE": 0.3}, "spread_in_decades": 2.1}]}, {"of": "Backwards from the path's end over the saddle. The molecule can desorb instead, so this doesn't rank gases by how readily they react.", "rates": [{"celsius": 100, "log10_per_second": {"r²SCAN+rVV10": -14.9, "HSE06-D3(BJ)": -15.6, "rev-vdW-DF2": -14.6, "RPBE": null}, "spread_in_decades": 1.0}, {"celsius": 200, "log10_per_second": {"r²SCAN+rVV10": -9.5, "HSE06-D3(BJ)": -10.1, "rev-vdW-DF2": null, "RPBE": null}}, {"celsius": 300, "log10_per_second": {"r²SCAN+rVV10": null, "HSE06-D3(BJ)": -6.4, "rev-vdW-DF2": null, "RPBE": null}}]}]}, "notes": ["Where two minima follow each other on the path, the saddle between them wasn't located. They can differ in conformation or in bonding.", "A separate search over sites and conformers found no product of this equation alone that lies more than 0.05 eV below this path's.", "HSE06-D3(BJ)'s exact exchange is on VASP's coarser grid (PRECFOCK = Fast). "], "states": {"about": "All of these are r²SCAN+rVV10's, unless a key names another method. An atom's number is its place in the cell, and a bonded neighbour is any atom within about 1.3 times the sum of the covalent radii, which at a saddle can be a mere contact. Energies count from the surface before the step, with any arriving gas far away. An imaginary wavenumber is from DFT's curvature along a direction that the optimiser's model gave, so its size is roughly a lower limit. Stiff vibrations are the harmonic ones above 1300 cm⁻¹, of the atoms around the reacting bonds alone. An atom's moment is that within its Voronoi cell. A slab's gap and edges are those of the whole thin slab at its k-points, surface states and underside included, so they aren't the material's own. Where a molecule has no bound empty level, its LUMO is a state of its box. The dipole is the whole cell's, and is positive where its positive end is on top. Bader's charges are from VASP's smooth valence density, in basins that critic2 found, and in tests lay up to 0.23 e from those of our DFT code (about 6% of Si's, and 10% of H's). ", "in_order": [{"state": "the surface before the step", "is": "a minimum", "lengths_Å": {"Al144–C145": 1.97}, "stiff_vibrations_per_cm": [1442, 1462, 1484, 2991, 3062, 3078, 3274, 3361], "bonded_neighbours_Å": {"Al144": "N94 1.91, N103 1.93, C145 1.97, Cl149 2.20", "C145": "H147 1.09, H148 1.10, H146 1.10, Al144 1.97"}, "bader_charges_e": {"Al144": 2.37, "C145": -0.61}, "gap_eV": {"r²SCAN+rVV10": 4.19, "HSE06-D3(BJ)": 4.93}, "band_edges_from_the_vacuum_eV": {"r²SCAN+rVV10": {"highest_filled": -5.77, "lowest_empty": -1.58}, "HSE06-D3(BJ)": {"highest_filled": -6.43, "lowest_empty": -1.5}}, "dipole_e_Å": -0.25}, {"state": "the arriving gas", "is": "an atom of H", "bonded_neighbours_Å": {"H150": "none"}, "bader_charges_e": {"H150": 0.0}, "moments_muB": {"molecule": 1.0, "H150": 1.0}}, {"state": "the path's start", "is": "a minimum", "energy_eV": 0.02, "lengths_Å": {"H150–C145": 5.57, "Al144–C145": 1.99}, "other_bonds_since_the_reactants": "N105–Al144 formed"}, {"state": "intermediate 1", "is": "a minimum", "energy_eV": -0.13, "lengths_Å": {"H150–C145": 3.05, "Al144–C145": 1.99}, "stiff_vibrations_per_cm": [1442, 1461, 1521, 2955, 3027, 3057, 3344, 3424], "bonded_neighbours_Å": {"Al144": "N94 1.95, N103 2.07, N105 2.27, C145 1.99, Cl149 2.23", "C145": "H148 1.10, H146 1.10, H147 1.10, Al144 1.99", "H150": "none"}, "bader_charges_e": {"Al144": 2.39, "C145": -0.58, "H150": -0.02}, "moments_muB": {"cell": 1.0, "H150": 0.82}, "gap_eV": {"r²SCAN+rVV10": 2.21, "HSE06-D3(BJ)": 3.64}, "dipole_e_Å": -0.39, "other_bonds_since_the_reactants": "N105–Al144 formed"}, {"state": "the saddle", "is": "a saddle", "energy_eV": 0.65, "lengths_Å": {"H150–C145": 1.54, "Al144–C145": 2.26}, "angles_deg": {"Al144–C145–H150": 167}, "imaginary_wavenumber_per_cm": 1181, "stiff_vibrations_per_cm": [1347, 1369, 1516, 3056, 3234, 3244, 3335, 3405], "bonded_neighbours_Å": {"Al144": "N94 1.95, N103 2.07, N105 2.24, Cl149 2.23, C145 2.26", "C145": "H147 1.08, H146 1.08, H148 1.08, Al144 2.26", "H150": "none"}, "bader_charges_e": {"Al144": 2.23, "C145": -0.54, "H150": -0.12}, "moments_muB": {"cell": 1.0, "H150": 0.53, "Al144": 0.23}, "gap_eV": {"r²SCAN+rVV10": 1.23, "HSE06-D3(BJ)": 1.57}, "dipole_e_Å": -0.63, "other_bonds_since_the_reactants": "N105–Al144 formed"}, {"state": "the path's end", "is": "a minimum", "energy_eV": -1.44, "lengths_Å": {"H150–C145": 1.09, "Al144–C145": 5.0}, "bonded_neighbours_Å": {"Al144": "N94 1.93, N103 2.07, N105 2.19, Cl149 2.24", "C145": "H146 1.09, H150 1.09, H147 1.09, H148 1.09", "H150": "C145 1.09"}, "bader_charges_e": {"Al144": 1.77, "C145": -0.05, "H150": 0.03}, "moments_muB": {"cell": 1.0, "Al144": 0.49}, "gap_eV": {"r²SCAN+rVV10": 1.68, "HSE06-D3(BJ)": 2.09}, "dipole_e_Å": -0.35, "other_bonds_since_the_reactants": "N105–Al144 formed"}, {"state": "the surface after the step", "is": "a minimum", "stiff_vibrations_per_cm": [1518, 3342, 3415], "bonded_neighbours_Å": {"Al144": "N94 1.93, N103 2.06, N105 2.18, Cl149 2.24"}, "bader_charges_e": {"Al144": 1.77}, "moments_muB": {"cell": 1.0, "Al144": 0.49}, "gap_eV": {"r²SCAN+rVV10": 1.68, "HSE06-D3(BJ)": 2.06}, "band_edges_from_the_vacuum_eV": {"r²SCAN+rVV10": {"highest_filled": -3.86, "lowest_empty": -2.18}, "HSE06-D3(BJ)": {"highest_filled": -4.1, "lowest_empty": -2.04}}, "dipole_e_Å": -0.39, "other_bonds_since_the_reactants": "N105–Al144 formed"}, {"state": "the leaving gas", "is": "a molecule of CH₄", "lengths_Å": {"H150–C145": 1.09}, "bonded_neighbours_Å": {"C145": "H148 1.09, H147 1.09, H150 1.09, H146 1.09", "H150": "C145 1.09"}, "bader_charges_e": {"C145": 0.05, "H150": -0.05}, "homo_lumo_gap_eV": {"r²SCAN+rVV10": 9.67, "HSE06-D3(BJ)": 10.15}}]}, "structures": {"about": "Positions in Å of the reacting groups and the atoms that hold them, with the vacuum along +z. The slab is periodic in its plane, so two bonded atoms may be printed a cell apart. The minima and saddles are r²SCAN+rVV10's.", "the path's start": "N94 2.05 6.07 17.49; N103 0.96 8.06 19.25; N105 3.02 4.27 19.30; Al144 2.02 6.29 19.43; C145 3.40 6.94 20.72; H146 2.97 7.73 21.35; H147 4.37 7.31 20.38; H148 3.62 6.11 21.40; Cl149 0.41 5.31 20.63; H150 6.42 9.43 24.67", "the saddle": "N94 2.03 6.07 17.47; N103 0.99 8.08 19.26; N105 3.06 4.32 19.30; Al144 2.06 6.32 19.40; C145 3.45 6.98 21.05; H146 2.76 7.74 21.38; H147 4.38 7.26 20.57; H148 3.37 5.97 21.44; Cl149 0.46 5.33 20.62; H150 4.17 7.27 22.38", "the path's end": "N94 2.03 6.06 17.45; N103 1.00 8.08 19.26; N105 3.08 4.37 19.31; Al144 2.07 6.32 19.36; C145 6.00 8.37 21.68; H146 5.12 8.74 22.20; H147 6.68 9.21 21.49; H148 5.69 7.93 20.73; Cl149 0.51 5.35 20.65; H150 6.50 7.62 22.28"}, "run_times": ["search for the lowest product with the learned potential PET-MAD and D3(BJ), 2 runs (150 to 154 atoms): 574 to 660 s each on 16 vCPUs (AMD EPYC).", "first guesses at the step's saddles with the learned potential PET-MAD and D3(BJ) (154 atoms): 395 s on 16 vCPUs (Intel Xeon).", "relaxations with a learned potential, and not DFT (149 atoms): 42 s on one shared H100.", "checks of the proposed structures with the learned potential PET-MAD and D3(BJ) (154 atoms): 62 s on 8 vCPUs (AMD EPYC).", "r²SCAN+rVV10 relaxation in VASP, with the learned potential PET-MAD choosing the steps, 12 runs (144 to 150 atoms): 268 to 1,837 s each on 32 vCPUs (AMD EPYC, Intel Xeon).", "r²SCAN+rVV10 single point in VASP, after a rough start in RPBE, 16 runs (144 to 150 atoms): 210 to 585 s each on 32 vCPUs (AMD EPYC, Intel Xeon).", "r²SCAN+rVV10 relaxation of a molecule in VASP, with the learned potential PET-MAD choosing the steps, 4 runs (1 to 10 atoms): 69 to 507 s each on 8 vCPUs (AMD EPYC).", "r²SCAN+rVV10 single point of a molecule in VASP, after a rough start in RPBE, 4 runs (1 to 10 atoms): 79 to 142 s each on 8 vCPUs (AMD EPYC, Intel Xeon).", "search for the step's paths with the learned potential PET-MAD and D3(BJ) (150 atoms): 3,775 s on 16 vCPUs (AMD EPYC).", "r²SCAN+rVV10 search for saddles and their ends in VASP, with the learned potential PET-MAD choosing the steps (150 atoms): 53,175 s on 32 vCPUs (AMD EPYC).", "rev-vdW-DF2 single point of a molecule in VASP, after a rough start in RPBE, 2 runs (1 to 5 atoms): 33 to 63 s each on 8 vCPUs (AMD EPYC, Intel Xeon).", "RPBE single point of a molecule in VASP, after a rough start in RPBE, 2 runs (1 to 5 atoms): 20 to 33 s each on 8 vCPUs (AMD EPYC, Intel Xeon).", "HSE06-D3(BJ) single point of a molecule in VASP, after a rough start in RPBE, 2 runs (1 to 5 atoms): 29 to 40 s each on 8 vCPUs (AMD EPYC, Intel Xeon).", "rev-vdW-DF2 single point in VASP, after a rough start in RPBE, 5 runs (145 to 150 atoms): 237 to 469 s each on 16 vCPUs (AMD EPYC).", "RPBE single point in VASP, after a rough start in RPBE, 5 runs (145 to 150 atoms): 220 to 549 s each on 16 vCPUs (AMD EPYC, Intel Xeon).", "HSE06-D3(BJ) single point in VASP, after a rough start in RPBE, 5 runs (145 to 150 atoms): 452 to 1,359 s each on 32 vCPUs (AMD EPYC, Intel Xeon).", "r²SCAN+rVV10 force constants by finite differences in VASP, 5 runs (145 to 150 atoms): 3,713 to 16,744 s each on 32 vCPUs (AMD EPYC, Intel Xeon).", "r²SCAN+rVV10 force constants by finite differences in VASP, 2 runs (1 to 5 atoms): 332 to 693 s each on 8 vCPUs (AMD EPYC)."]}